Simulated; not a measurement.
{"formula": "C25H35NO4", "space_group": "P1", "property": "refractive index and optical absorption", "method": {"name": "r²SCAN+rVV10 by independent particles, moved to HSE06's gap, without excitons, local fields, phonons or spin–orbit coupling", "program": "dft", "known_error": "In our tests on three crystals of molecules or rare-gas atoms the refractive index was 6 to 9% too high, partly because their relaxed cells are denser than the measured ones."}, "notes": ["Local fields, which are strong in a molecule or a molecular ion, would lower the index most along its bonds, and can halve the birefringence, though they hardly changed a carbonate's.", "The onsets rest on HSE06's gap, which is too narrow in such crystals, and leave out excitons, which lower a real edge and so take back much of that error, or reverse it. In our two tests, that gap lay 0.3 and 0.4 eV above the measured edge of absorption.", "Coordinates of k are in the reciprocal axes of the conventional cell.", "The remaining notes are on the crystal's structure and ground state.", "In a crystal of molecules, the gap in r²SCAN+rVV10 was typically 35 to 45% narrower than by G₀W₀ in our tests."], "caution": "Some of these results are doubtful; see the notes after them.", "values": {"refractive_index_at_long_wavelengths": 1.66, "electronic_permittivity": 2.75, "refractive_index_at_589_nm": 1.69, "refractive_index_at_589_nm_by_polarisation": {"at 19° from a": 1.61, "at 32° from c": 1.67, "at 37° from b": 1.78}, "birefringence_at_long_wavelengths": 0.146, "birefringence_at_589_nm": 0.173, "abbe_number": 31, "onset_of_direct_absorption_at_1_per_μm_eV": 4.54, "onset_above_band_gap_eV": 0.0, "onset_of_direct_absorption_at_10_per_μm_eV": 4.54, "direct_absorption_at_589_nm_per_μm": 0, "efficiency_of_an_ideal_solar_cell_0.5_μm_thick_by_direct_absorption_percent": 0.0}, "structure": {"cell": {"a": 7.763, "b": 7.785, "c": 9.89, "alpha": 91.95, "beta": 106.73, "gamma": 106.75}, "sites": [["C", "1a", 0, 0, 0], ["C", "1a", 0.0046, 0.0072, 0.1529], ["C", "1a", -0.0003, 0.026, 0.4339], ["C", "1a", 0.0232, 0.6363, 0.6418], ["C", "1a", 0.1345, 0.1498, 0.2535], ["C", "1a", 0.1327, 0.1581, 0.3936], ["C", "1a", 0.1085, 0.5339, 0.5577], ["C", "1a", 0.1301, 0.8963, 0.97], ["C", "1a", 0.1815, 0.7697, 0.7616], ["C", "1a", 0.2318, 0.6903, 0.1081], ["C", "1a", 0.2549, 0.6601, 0.502], ["C", "1a", 0.3378, 0.9775, 0.0577], ["C", "1a", 0.3376, 0.891, 0.7116], ["C", "1a", 0.3851, 0.2793, 0.9653], ["C", "1a", 0.3908, 0.8498, 0.1369], ["C", "1a", 0.4164, 0.7857, 0.6241], ["C", "1a", 0.5737, 0.4122, 0.9672], ["C", "1a", 0.5614, 0.9145, 0.5685], ["C", "1a", 0.6448, 0.2091, 0.1341], ["C", "1a", 0.7044, 0.4085, 0.1156], ["C", "1a", 0.6871, 0.4219, 0.5716], ["C", "1a", 0.8693, 0.509, 0.6943], ["C", "1a", 0.876, 0.8718, 0.1945], ["C", "1a", 0.8731, 0.8817, 0.334], ["C", "1a", 0.9355, 0.3643, 0.7752], ["H", "1a", -0.0046, 0.0348, 0.5425], ["H", "1a", -0.0041, 0.4412, 0.4698], ["H", "1a", 0.051, 0.1381, 0.9754], ["H", "1a", 0.066, 0.4232, 0.863], ["H", "1a", 0.1766, 0.4495, 0.6272], ["H", "1a", 0.2328, 0.2582, 0.2221], ["H", "1a", 0.2336, 0.2701, 0.4706], ["H", "1a", 0.1885, 0.7421, 0.4287], ["H", "1a", 0.2429, 0.6953, 0.8443], ["H", "1a", 0.2796, 0.9837, 0.6455], ["H", "1a", 0.3106, 0.3477, 1.0161], ["H", "1a", 0.2925, 0.2151, 0.8592], ["H", "1a", 0.3096, 0.5826, 0.4397], ["H", "1a", 0.4522, 0.9728, 0.8041], ["H", "1a", 0.4859, 0.7018, 0.6939], ["H", "1a", 0.5282, 0.861, 0.209], ["H", "1a", 0.4922, -0.0117, 0.4892], ["H", "1a", 0.5626, 0.5463, 0.9473], ["H", "1a", 0.5762, 0.3399, 0.6113], ["H", "1a", 0.6304, 0.8406, 0.5167], ["H", "1a", 0.6243, 0.3637, 0.8856], ["H", "1a", 0.6656, 0.184, 0.245], ["H", "1a", 0.634, 0.5238, 0.515], ["H", "1a", 0.6748, 0.4865, 0.1955], ["H", "1a", 0.6703, 1.0145, 0.6533], ["H", "1a", 0.7191, 0.1344, 0.0888], ["H", "1a", 0.7075, 0.332, 0.4944], ["H", "1a", 0.7709, 0.7759, 0.3646], ["H", "1a", 0.7755, 0.7625, 0.1153], ["H", "1a", 0.8545, 0.4616, 0.1261], ["H", "1a", 0.8216, 0.8866, 0.8176], ["H", "1a", 0.8295, 0.2875, 0.8213], ["H", "1a", 0.8365, 0.5927, 0.7686], ["H", "1a", 0.9583, 0.2673, 0.7049], ["H", "1a", 0.9552, 0.7188, 0.5703], ["O", "1a", 0.0762, 0.7196, 0.0105], ["O", "1a", 0.0973, 0.8849, 0.8227], ["O", "1a", 0.2142, 0.5436, 0.1507], ["O", "1a", 0.8122, 0.9139, 0.9109], ["N", "1a", 0.4425, 0.1437, 0.0526]], "relaxed_in": "r²SCAN+rVV10", "starting_structure": "a measured one from the Crystallography Open Database"}, "ground_state": {"method": "r²SCAN+rVV10", "program": "dft", "energy_above_hull_meV_per_atom": 133, "magnetic_order": "none"}, "notes_on_the_results": {"notes": ["Every transition is moved up by 0.85 eV, which makes the least direct gap 4.54 eV, as in HSE06. That is also its band gap.", "The transition across r²SCAN+rVV10's least direct gap, at the zone-boundary point k = (0, 0.5, −0.5), is allowed: its Kane energy 2|p|²/m is 1.38 eV, as a mean over polarisations.", "Some polarisation reaches 1 per μm at 4.54 eV, but from 5.25 to 5.48 eV none does, and only at 5.83 eV do they all. The first polarisation lies at 23° from b and the last at 18° from a, 79° apart. In between, the strongest absorption falls back to 0.00 per μm, at 5.36 eV.", "Up to 12 eV, the mean ε₂, smoothed by 0.1 eV, has peaks of 2.3 at 4.7 eV, 2.8 at 6.1 eV and 0.56 at 7.5 eV.", "A weaker band lies below the main absorption, and the onset at 1 per μm may be either's.", "The remaining notes are on the crystal's structure and ground state.", "Its volume ends 8% smaller than in the measured structure from which it began. The calculation leaves out thermal and zero-point expansion."]}, "run_times": {"this_property": ["HSE06 single point with band energies (65 atoms, 12 k-points, bands at 6 k-points): 45 s on 16 vCPUs (AMD EPYC).", "r²SCAN+rVV10 single point with independent-particle optics (65 atoms, 45 k-points, 224 bands, k·p interpolation between the k-points): 58 s on 16 vCPUs (AMD EPYC).", "r²SCAN+rVV10 single point with independent-particle optics (65 atoms, 45 k-points, 1 k-point for the optics, 93 empty bands): 69 s on 16 vCPUs (Intel Xeon).", "Together these used 46 vCPU-minutes."]}}